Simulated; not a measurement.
{"formula": "CuAl5S8", "space_group": "F-43m", "property": "surface energy and band edges", "of": {"face": "(1 0 0)", "terminations": ["Cu, with 2 S at 1.16 Å beneath it as cut", "2 S, with Al2S2 at 0.15 Å beneath it as cut"]}, "method": {"name": "r²SCAN on a slab", "program": "dft"}, "notes": ["The cut breaks 8.1 Al–S (2.48 Å) and 4.0 Cu–S (2.27 Å) bonds per nm², for the two new faces together.", "The slab's two sides differ, so its energy and stress are their means, and any pair of numbers is in the order of the terminations.", "The slab is bare and stoichiometric. A learned potential (PET-OMat) chose its cut.", "The remaining notes are on the crystal's structure and ground state.", "r²SCAN puts Cu's and Ag's filled d levels too high, so such a compound's gap is typically 0.6 to 1.1 eV too narrow, and can close."], "caution": "Some of these results are doubtful; see the notes after them.", "structure": {"cell": {"a": 9.956}, "sites": [["Cu", "4a", 0, 0, 0], ["Al", "4c", 0.25, 0.25, 0.25], ["Al", "16e", 0.6317, 0.6317, 0.6317], ["S", "16e", 0.3832, 0.3832, 0.3832], ["S", "16e", 0.8683, 0.8683, 0.8683]], "relaxed_in": "r²SCAN", "starting_structure": "a calculated one from the Materials Project", "slab": {"atoms": 70, "thickness_A": 24.9, "surface_cell": {"a": 7.04, "b": 7.04, "gamma": 90.0}}}, "values": {"mean_surface_energy_J_per_m2": null, "ionisation_energy_eV": null, "electron_affinity_eV": null}, "ground_state": {"method": "r²SCAN", "program": "dft", "energy_above_hull_meV_per_atom": 0, "magnetic_order": "none"}, "notes_on_the_results": {"notes": ["As cut, the slab has an electric field inside, from a polar cut or from charge that passes between its sides, and it wasn't relaxed. Another termination of this face needn't have one. Such a field tilts a slab's levels, and makes its energy depend on its thickness. So its figures are unreliable, and none is given as a value."], "on_the_method": {"known_error": "None applies, since it gives no value."}}, "run_times": {"this_property": ["The learned potential PET-OMat, first guess at the structure, which DFT may not use (14 atoms): 23 s on 4 vCPUs (AMD EPYC).", "The learned potential PET-OMat, screening and relaxations of candidate slabs, 4 runs (at most 128 atoms): from 57 s (1 face) to 6.2 min (8 faces) on 16 vCPUs, summing to 11 min.", "r²SCAN single point, 20 runs: from 12 s (42 atoms, 9 k-points, cell with vacuum) to 6.9 min (112 atoms, 30 k-points, cell with vacuum) on 16 vCPUs, summing to 42 min.", "r²SCAN single point, 10 runs: from 14 s (14 atoms, 45 k-points) to 6.3 min (14 atoms, 900 k-points) on 4 vCPUs (Intel Xeon), summing to 16 min.", "r²SCAN single point (84 atoms, 6 k-points, cell with vacuum): 4 s on one H100 GPU.", "r²SCAN relaxation in a fixed cell, 5 runs (cell with vacuum): from 39 s (70 atoms, 6 k-points, 5 steps) to 3.9 min (112 atoms, 4 k-points, 8 steps) on 16 vCPUs, summing to 9.9 min.", "r²SCAN relaxation in a fixed cell (42 atoms, 6 k-points, cell with vacuum, 6 steps): 54 s on 4 vCPUs (Intel Xeon 6975P-C).", "r²SCAN single point with band energies, 3 runs (bands at 14 k-points, cell with vacuum): from 66 s (70 atoms, 9 k-points) to 6.7 min (112 atoms, 9 k-points) on 16 vCPUs (Intel Xeon), summing to 12 min.", "r²SCAN single point with band energies, 2 runs (14 atoms, bands at 1 k-point): 6 s (3×3×3 k-mesh) and 10 s (4×4×4 k-mesh) on 4 vCPUs (Intel Xeon).", "HSE06 single point with band energies (14 atoms, 4×4×4 k-mesh, bands at 1 k-point): 21 s on 16 vCPUs (AMD EPYC).", "HSE06 single point, 3 runs (cell with vacuum): from 45 s (42 atoms, 4 k-points) to 4.2 min (70 atoms, 4 k-points) on 16 vCPUs (Intel Xeon), summing to 6.8 min.", "Together these used 23 vCPU-hours and 4 s of an H100.", "These runs were for 7 cuts of its faces together."]}}